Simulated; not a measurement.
{"title": "On SnF₄(001), one Sn atom takes 3 tfac in exchange for the surface's halide", "sort": "ligand exchange", "process": "A model of a step in thermal atomic layer etching. Materials and reagents are varied systematically, so this pair needn't be a known or workable etch.", "surface": "SnF₄(001). The reacting atom is one of the top Sn atoms, chosen for its low coordination. It starts with 6 F as neighbours, of which 2 F are terminal.", "notation": "Each energy is that of its equation's right side less the left, so it's negative where energy is released. What isn't in square brackets is a gas. tfac is trifluoroacetylacetonate.", "series": [{"series": "On fluorides and fluorinated surfaces, a metal atom takes 3 tfac in exchange for the surface's halide", "what_changes": "the surface", "here": "SnF₄(001)"}, {"series": "On SnF₄(001), one Sn atom takes 3 of an anionic ligand in exchange for the surface's halide", "what_changes": "the ligand", "here": "tfac"}, {"series": "On SnF₄(001), one Sn atom takes one tfac after another", "what_changes": "their number", "here": 3}], "method": {"slab": "The slab was cut from the crystal, at r²SCAN+rVV10's lattice, as a stoichiometric and nonpolar one whose ending the learned potential PET-MAD chose. Both its sides were relaxed in r²SCAN+rVV10 before its lowest atoms were held. For this record DFT relaxed all but the 40 held atoms of the slab's 150 (Sn₃₀F₁₂₀), in a periodic cell of 12.84 by 12.84 Å at 90° (1.65 nm²) that is 30 Å high.", "dft": "Plane-wave PAW DFT in our DFT code, with a cutoff of 570 eV (around which the plane waves fade out), the Γ point alone, Gaussian smearing of 0.02 eV and a dipole correction. Each gas is one molecule in a box, at the same cutoff. Structures were converged on r²SCAN+rVV10's own forces, to 0.03 eV/Å unless a doubt says otherwise, by our optimiser, in which a learned potential only chooses the next point. Each energy is then a single point with a search for lower electronic states, magnetic ones included. The values in HSE06-D3(BJ), rev-vdW-DF2, RPBE and ωB97M-V are such single points on r²SCAN+rVV10's structures, and not those methods' own minima or saddles. RPBE has no dispersion term, so can put a state that dispersion binds, as it does a large adsorbed molecule, far too high.", "search": "Each changed surface was searched with the potential PET-MAD-S 1.6, learned from r²SCAN without spin, with D3(BJ) added, in 432 to 480 relaxations from random starts, short hot dynamics, ligands placed anew and hops of anions. Only forms in which every ligand is whole and bonded to the reacting atom, and no other metal atom has moved by over 1.6 Å, were counted. Those counts include a deeper search, from new starts and with more moves of anions, for the surface with 2 tfac on its Sn atom and 2 F fewer, the surface with 3 tfac on its Sn atom and 3 F fewer and the surface without its Sn atom and 4 F. The vacancy was also searched without the limit on moves, which gained 0.1 eV at most. Molecules' shapes and spins were searched with the learned potential OrbMol-v2. DFT relaxed the lowest one or few of each, and its own lowest is given. A lower form may exist.", "crystal": "The bulk crystal is SnF₄ in the space group I4/mmm, relaxed in r²SCAN+rVV10, with a 6×6×7 mesh of k-points."}, "known_errors": ["This sort missed our check against the temperatures at which chlorosilanes and TiCl₄ begin to etch fluoride powders, which tests only an order. Over 17 cases, the energy of an atom's whole removal from one flat face in r²SCAN+rVV10 put 28 of 38 like pairs (74%) in the measured order, where the mark was 75% and chance gives 50%. Those cases rest on seven slabs, and no other ligand or sort of surface was tested.", "A search with twice the effort and another seed led DFT to a form of one of the changed surfaces over 0.1 eV lower in 11 of 46 repeated cases (by up to 1.33 eV). Those repeats were made without any deeper search. On halides, slabs with 1.5 to 2.1 times the atoms changed 12 cases' energies by 0.076 eV on average (2.1% of their mean size), and by at most 0.22. VASP, on the same structures and where it found the same total moments, changed 26 cases' energies by 0.035 eV on average (1.3% of their mean size), and by at most 0.18. A finer k-mesh changed 24 cases' energies by 0.007 eV on average (0.2% of their mean size), and by at most 0.08.", "With two or more ligands on the atom, one search alone can miss a far lower form. ", "Molecules and crystals passed our check of the changes between like cases, against measured or tabulated enthalpies, which include the vibrations that these energies lack. r²SCAN+rVV10's mean errors, with their shares of the enthalpies' mean size, were 0.17 eV (5%) for 19 sublimations of halides, 0.10 eV (9%) for 13 gaseous dimers and adducts, 0.31 eV (33%) for 9 gas reactions that each exchange two to four F for Cl (half of it from InF₃ alone) and 0.33 eV (35%) for 4 reactions that form gaseous acetylacetonates. In the first two groups its values mostly lie above the enthalpies. On r²SCAN+rVV10's structures the four shares were 4, 8, 50 and 52% in HSE06-D3(BJ); 11, 10, 39 and 46% in rev-vdW-DF2; 43, 42, 41 and 53% in RPBE; 4, 5, 35 and 24% in ωB97M-V.", "Energies are electronic ones, extrapolated to no smearing, with no zero-point, thermal or entropy terms and no spin–orbit coupling. They hold for this slab and coverage, and the slab's size wasn't varied for this case.", "These are differences between minima. No barrier was calculated, nor any decomposition of the ligands, and each gas is the one written molecule, though some would condense or form larger ones."], "doubts": ["Some of these results are doubtful; see the notes after them."], "values": [{"quantity": "energy to take up the last ligand from its acid", "definition": "[the surface with 2 tfac on its Sn atom and 2 F fewer] + Htfac → [the surface with 3 tfac on its Sn atom and 3 F fewer] + HF", "eV": {"r²SCAN+rVV10": 0.64, "HSE06-D3(BJ)": 0.61, "rev-vdW-DF2": 0.82, "RPBE": 1.79, "ωB97M-V": 0.52}, "agreement": "The 4 methods with dispersion agree on the sign, and span 0.30 eV, or 47% of r²SCAN+rVV10's value. RPBE, without dispersion, has the same sign as r²SCAN+rVV10."}, {"quantity": "energy for the atom to leave with its ligands", "definition": "[the surface with 3 tfac on its Sn atom and 3 F fewer] → [the surface without its Sn atom and 4 F] + SnF(tfac)₃", "eV": {"r²SCAN+rVV10": 3.64, "HSE06-D3(BJ)": 3.07, "rev-vdW-DF2": 2.67, "RPBE": -0.39, "ωB97M-V": 3.53}, "agreement": "The 4 methods with dispersion agree on the sign, and span 0.97 eV, or 27% of r²SCAN+rVV10's value. RPBE, without dispersion, has the opposite sign to r²SCAN+rVV10."}, {"quantity": "energy for the atom to leave as its plain halide", "definition": "[the starting surface] → [the surface without its Sn atom and 4 F] + SnF₄", "eV": {"r²SCAN+rVV10": 4.56, "HSE06-D3(BJ)": 4.04, "rev-vdW-DF2": 3.28, "RPBE": 1.47, "ωB97M-V": 4.3}, "agreement": "The 4 methods with dispersion agree on the sign, and span 1.28 eV, or 28% of r²SCAN+rVV10's value. RPBE, without dispersion, has the same sign as r²SCAN+rVV10."}, {"quantity": "energy of the whole removal from this site", "definition": "[the starting surface] + 3 Htfac → [the surface without its Sn atom and 4 F] + SnF(tfac)₃ + 3 HF", "eV": {"r²SCAN+rVV10": 4.12, "HSE06-D3(BJ)": 3.78, "rev-vdW-DF2": 3.17, "RPBE": 2.37, "ωB97M-V": 3.73}, "agreement": "The 4 methods with dispersion agree on the sign, and span 0.95 eV, or 23% of r²SCAN+rVV10's value. RPBE, without dispersion, has the same sign as r²SCAN+rVV10."}, {"quantity": "energy of the whole removal from the bulk crystal", "definition": "[one Sn atom's share of the bulk crystal] + 3 Htfac → SnF(tfac)₃ + 3 HF", "eV": {"r²SCAN+rVV10": 1.68, "HSE06-D3(BJ)": 1.48, "rev-vdW-DF2": 1.36, "RPBE": 1.2, "ωB97M-V": 1.4}, "agreement": "The 4 methods with dispersion agree on the sign, and span 0.32 eV, or 19% of r²SCAN+rVV10's value. RPBE, without dispersion, has the same sign as r²SCAN+rVV10."}], "notes": ["In the search for the surface with 3 tfac on its Sn atom and 3 F fewer, the learned potential met a form 0.82 eV below its own lowest, in which a ligand was no longer bonded to the reacting atom, and which DFT didn't calculate. That form was passed over, so the state may be metastable.", "With 3 tfac, the Sn atom has moved 2.4 Å from its site, and is already partly removed."], "states": {"about": "All of these are r²SCAN+rVV10's, unless a key names another method. An atom's number is its place in the cell, and a bonded neighbour is any atom within about 1.3 times the sum of the covalent radii. A slab's gap and edges are those of the whole thin slab at its k-points, surface states and underside included, so they aren't the material's own. Where a molecule has no bound empty level, its LUMO is a state of its box. The dipole is the whole cell's, and is positive where its positive end is on top. Numbers differ from state to state. Positions are those of the reacting atom, its ligands and their bonded neighbours, or of the atoms around a vacancy, with the vacuum along +z.", "each": [{"state": "the starting surface", "formula": "Sn₃₀F₁₂₀", "bonded_neighbours_Å": {"Sn13": "F79 1.87, F80 1.89, F78 2.03, F83 2.03, F117 2.03, F92 2.03"}, "bonds_that_tie_it_to_the_surface_Å": {"Sn13": [2.03, 2.03, 2.03, 2.03]}, "bader_charges_e": {"Sn13": 2.87}, "gap_eV": {"r²SCAN+rVV10": 4.47, "HSE06-D3(BJ)": 5.94}, "band_edges_from_the_vacuum_eV": {"r²SCAN+rVV10": {"highest_filled": -11.32, "lowest_empty": -6.85}, "HSE06-D3(BJ)": {"highest_filled": -12.55, "lowest_empty": -6.61}}, "dipole_e_Å": 0.0, "positions_Å": "Sn13 6.42 0.00 15.54; F78 7.06 1.93 15.56; F79 6.42 0.00 17.41; F80 6.42 0.00 13.65; F83 8.35 -0.64 15.56; F92 5.78 -1.93 15.56; F117 4.49 0.64 15.56"}, {"state": "the surface with 2 tfac on its Sn atom and 2 F fewer", "formula": "Sn₃₀C₁₀H₈O₄F₁₂₄", "other_starts_relaxed_by_dft_lie_higher_by_eV": [0.1, 0.12], "bonded_neighbours_Å": {"Sn13": "O163 2.09, O149 2.09, O172 2.16, O158 2.16, F81 2.19, F115 2.19, F78 2.22, F90 2.23"}, "bonds_that_tie_it_to_the_surface_Å": {"Sn13": [2.19, 2.19, 2.22, 2.23]}, "ligands'_bonds_to_metal_atoms_Å": ["tfac: O149–Sn13 2.09, O158–Sn13 2.16", "tfac: O163–Sn13 2.09, O172–Sn13 2.16"], "rise_from_its_starting_place_Å": 1.22, "bader_charges_e": {"Sn13": 2.74, "O149": -1.2, "O158": -1.2, "O163": -1.19, "O172": -1.2, "sum over the ligands": -1.14}, "gap_eV": {"r²SCAN+rVV10": 1.45, "HSE06-D3(BJ)": 2.21}, "dipole_e_Å": 1.26}, {"state": "the surface with 3 tfac on its Sn atom and 3 F fewer", "formula": "Sn₃₀C₁₅H₁₂O₆F₁₂₆", "other_starts_relaxed_by_dft_lie_higher_by_eV": [0.01, 0.02, 0.04], "bonded_neighbours_Å": {"Sn13": "O171 2.03, O185 2.04, O157 2.10, O176 2.11, O148 2.17, F89 2.15, F80 2.25"}, "bonds_that_tie_it_to_the_surface_Å": {"Sn13": [2.15, 2.25]}, "ligands'_bonds_to_metal_atoms_Å": ["tfac: O148–Sn13 2.17, O157–Sn13 2.10", "tfac: O162–Sn4 2.02, O171–Sn13 2.03", "tfac: O176–Sn13 2.11, O185–Sn13 2.04"], "rise_from_its_starting_place_Å": 2.18, "bader_charges_e": {"Sn13": 2.7, "O148": -1.23, "O157": -1.21, "O162": -1.22, "O171": -1.25, "O176": -1.2, "O185": -1.18, "sum over the ligands": -1.69}, "gap_eV": {"r²SCAN+rVV10": 2.16, "HSE06-D3(BJ)": 2.95}, "band_edges_from_the_vacuum_eV": {"r²SCAN+rVV10": {"highest_filled": -7.09, "lowest_empty": -4.93}, "HSE06-D3(BJ)": {"highest_filled": -7.61, "lowest_empty": -4.66}}, "dipole_e_Å": 1.77, "positions_Å": "Sn4 10.19 -1.35 15.66; Sn13 6.92 -0.96 17.72; F80 8.30 -0.81 15.94; F89 6.04 -1.98 16.04; O148 7.20 -1.12 19.86; C149 6.31 -1.01 20.77; C150 6.89 -0.77 22.17; F151 8.03 -1.44 22.33; F152 7.13 0.53 22.34; F153 6.04 -1.16 23.13; C154 4.95 -1.08 20.60; C155 4.36 -1.41 19.36; C156 2.89 -1.56 19.26; O157 5.01 -1.63 18.29; H158 4.31 -0.96 21.46; H159 2.40 -1.45 20.22; H160 2.65 -2.53 18.82; H161 2.52 -0.80 18.57; O162 10.78 -1.48 17.58; C163 10.77 -2.15 18.67; C164 12.00 -1.87 19.57; F165 12.70 -3.00 19.76; F166 11.60 -1.43 20.77; F167 12.80 -0.95 19.04; C168 9.85 -3.01 19.23; C169 8.53 -3.20 18.83; C170 7.61 -4.07 19.61; O171 8.08 -2.62 17.76; H172 10.16 -3.49 20.15; H173 7.87 -4.08 20.66; H174 7.73 -5.09 19.22; H175 6.58 -3.79 19.45; O176 8.62 0.19 18.20; C177 8.54 1.20 18.99; C178 9.81 1.51 19.78; F179 9.63 1.08 21.05; F180 10.06 2.82 19.82; F181 10.87 0.88 19.29; C182 7.43 1.98 19.23; C183 6.19 1.79 18.62; C184 5.11 2.79 18.81; O185 5.89 0.80 17.85; H186 7.55 2.83 19.88; H187 5.07 3.11 19.85; H188 4.15 2.40 18.48; H189 5.36 3.68 18.23"}, {"state": "Htfac", "formula": "C₅H₅O₂F₃", "bonded_neighbours_Å": {"H1": "O11 1.02"}, "bader_charges_e": {"H1": 0.65, "O11": -1.19}}, {"state": "HF", "formula": "HF", "bonded_neighbours_Å": {"H1": "F2 0.92"}, "bader_charges_e": {"H1": 0.72, "F2": -0.72}}, {"state": "the surface without its Sn atom and 4 F", "formula": "Sn₂₉F₁₁₆", "other_starts_relaxed_by_dft_lie_higher_by_eV": [0.0, 0.07, 0.16], "bonded_neighbours_Å": {"F82": "Sn4 1.90", "F78": "Sn21 1.90", "F77": "Sn10 1.86", "F79": "Sn20 1.90", "Sn21": "F113 1.88, F78 1.90, F114 1.92, F123 2.08, F112 2.10, F143 2.13", "Sn15": "F92 1.86, F93 1.88, F102 2.00, F124 2.01, F91 2.04", "Sn10": "F77 1.86, F70 1.88, F67 2.00, F68 2.01, F69 2.04", "Sn20": "F105 1.89, F79 1.90, F111 2.02, F75 2.03, F99 2.04, F110 2.04"}, "gap_eV": {"r²SCAN+rVV10": 3.42, "HSE06-D3(BJ)": 4.88}, "dipole_e_Å": 0.05, "positions_Å": "Sn10 7.72 16.62 15.20; Sn15 5.11 9.08 15.18; Sn20 5.14 15.41 11.73; Sn21 2.71 14.12 15.61; F77 7.22 15.30 16.40; F78 4.50 13.52 15.63; F79 5.30 15.49 13.62; F82 8.34 12.18 15.63"}, {"state": "SnF(tfac)₃", "formula": "SnC₁₅H₁₂O₆F₁₀", "other_starts_relaxed_by_dft_lie_higher_by_eV": [0.04], "bonded_neighbours_Å": {"Sn1": "F2 1.91, O17 2.08, O12 2.13, O40 2.15, O3 2.16, O31 2.16, O26 2.17"}, "bader_charges_e": {"Sn1": 2.71, "F2": -0.72, "O3": -1.2, "O12": -1.21, "O17": -1.21, "O26": -1.19, "O31": -1.21, "O40": -1.21}, "homo_lumo_gap_eV": {"r²SCAN+rVV10": 3.55, "HSE06-D3(BJ)": 4.41}, "positions_Å": "Sn1 11.62 11.27 11.29; F2 12.67 10.95 12.85; O3 11.10 13.17 12.18; C4 9.98 13.75 12.07; C5 10.10 15.27 12.26; F6 10.61 15.56 13.46; F7 10.91 15.79 11.32; F8 8.92 15.90 12.15; C9 8.75 13.18 11.82; C10 8.61 11.79 11.75; C11 7.25 11.18 11.59; O12 9.57 10.96 11.82; H13 7.88 13.81 11.75; H14 7.18 10.78 10.57; H15 7.15 10.33 12.27; H16 6.45 11.90 11.75; O17 10.65 11.84 9.54; C18 11.09 12.68 8.67; C19 10.11 12.80 7.50; F20 10.51 13.68 6.57; F21 8.91 13.19 7.94; F22 9.96 11.61 6.90; C23 12.23 13.43 8.68; C24 13.21 13.42 9.72; C25 14.43 14.27 9.56; O26 13.13 12.72 10.76; H27 12.40 14.09 7.84; H28 15.18 13.68 9.03; H29 14.83 14.52 10.54; H30 14.23 15.17 8.98; O31 12.96 10.39 9.83; C32 13.61 9.31 9.97; C33 14.85 9.25 9.08; F34 14.50 9.29 7.79; F35 15.64 10.32 9.32; F36 15.59 8.15 9.28; C37 13.28 8.24 10.78; C38 12.06 8.21 11.47; C39 11.67 6.99 12.24; O40 11.22 9.16 11.47; H41 13.94 7.38 10.81; H42 11.74 7.23 13.31; H43 10.62 6.75 12.04; H44 12.30 6.13 12.02"}, {"state": "SnF₄", "formula": "SnF₄", "bonded_neighbours_Å": {"Sn1": "F5 1.88, F4 1.88, F2 1.88, F3 1.88"}, "bader_charges_e": {"Sn1": 2.72, "F5": -0.68}}]}, "notes_on_the_results": {"doubts": ["In the surface with 3 tfac on its Sn atom and 3 F fewer the ligands come within 2.6 Å of their periodic images, so its energy is that of a crowded layer."]}, "run_times": ["r²SCAN+rVV10 relaxation in our DFT code, with the learned potential PET-MAD choosing the steps, 17 runs (145 to 189 atoms): 55 to 302 s each on 16 vCPUs (AMD EPYC, AMD EPYC 9755, Intel Xeon).", "r²SCAN+rVV10 single point in our DFT code, with a search for lower electronic states, 17 runs (145 to 189 atoms): 74 to 293 s each on 16 vCPUs (AMD EPYC, AMD EPYC 9755, Intel Xeon).", "search for low forms with the learned potential PET-MAD and D3(BJ), 9 runs (145 to 189 atoms): 1,946 to 8,498 s each on 16 vCPUs (AMD EPYC, Intel Xeon).", "search for low forms with the learned potential PET-MAD and D3(BJ) (150 atoms): 3,029 s on 32 vCPUs (AMD EPYC).", "rev-vdW-DF2 single point in our DFT code, with a search for lower electronic states, 5 runs (145 to 189 atoms): 54 to 133 s each on 16 vCPUs (AMD EPYC).", "RPBE single point in our DFT code, with a search for lower electronic states, 5 runs (145 to 189 atoms): 41 to 105 s each on 16 vCPUs (AMD EPYC).", "HSE06-D3(BJ) single point in our DFT code, with a search for lower electronic states, 2 runs (145 to 150 atoms): 19 to 20 s each on one H200.", "ωB97M-V single point in our DFT code, with a search for lower electronic states, 2 runs (145 to 150 atoms): 34 to 40 s each on one H200.", "HSE06-D3(BJ) single point in our DFT code, with a search for lower electronic states, 2 runs (176 to 189 atoms): 22 to 24 s each on one H100.", "ωB97M-V single point in our DFT code, with a search for lower electronic states, 2 runs (176 to 189 atoms): 49 to 57 s each on one H100.", "search for a molecule's low forms with the learned potential OrbMol-v2, 4 runs (2 to 44 atoms): 13 to 487 s each on 8 vCPUs (AMD EPYC).", "r²SCAN+rVV10 relaxation of a molecule in our DFT code, with the learned potential OrbMol-v2 choosing the steps, 5 runs (2 to 44 atoms): 12 to 181 s each on 16 vCPUs (AMD EPYC, Intel Xeon).", "r²SCAN+rVV10 single point of a molecule in our DFT code, with a search for lower electronic states, 3 runs (15 to 44 atoms): 43 to 165 s each on 16 vCPUs (AMD EPYC, Intel Xeon).", "rev-vdW-DF2 single point of a molecule in our DFT code, with a search for lower electronic states, 2 runs (15 to 44 atoms): 20 to 59 s each on 16 vCPUs (AMD EPYC).", "RPBE single point of a molecule in our DFT code, with a search for lower electronic states, 2 runs (15 to 44 atoms): 10 to 67 s each on 16 vCPUs (AMD EPYC, Intel Xeon).", "HSE06-D3(BJ) single point of a molecule in our DFT code, with a search for lower electronic states, 2 runs (5 to 15 atoms): 10 to 19 s each on one H200.", "ωB97M-V single point of a molecule in our DFT code, with a search for lower electronic states, 2 runs (5 to 15 atoms): 13 to 22 s each on one H200.", "r²SCAN+rVV10 single point of a molecule in our DFT code, with a search for lower electronic states, 2 runs (2 to 5 atoms): 32 to 35 s each on 8 vCPUs (AMD EPYC).", "rev-vdW-DF2 single point of a molecule in our DFT code, with a search for lower electronic states, 2 runs (2 to 5 atoms): 18 to 20 s each on 8 vCPUs (AMD EPYC).", "RPBE single point of a molecule in our DFT code, with a search for lower electronic states, 2 runs (2 to 5 atoms): 9 to 10 s each on 8 vCPUs (AMD EPYC).", "HSE06-D3(BJ) single point of a molecule in our DFT code, with a search for lower electronic states (2 atoms): 19 s on 8 vCPUs (AMD EPYC).", "ωB97M-V single point of a molecule in our DFT code, with a search for lower electronic states (2 atoms): 66 s on 8 vCPUs (AMD EPYC).", "HSE06-D3(BJ) single point of a molecule in our DFT code, with a search for lower electronic states (44 atoms): 16 s on one H100.", "ωB97M-V single point of a molecule in our DFT code, with a search for lower electronic states (44 atoms): 45 s on one H100.", "HSE06-D3(BJ) single point in our DFT code, with a search for lower electronic states (145 atoms): 587 s on 16 vCPUs (Intel Xeon 6975P-C).", "ωB97M-V single point in our DFT code, with a search for lower electronic states (145 atoms): 1,337 s on 16 vCPUs (AMD EPYC).", "r²SCAN+rVV10 single point of the bulk crystal in our DFT code, with a search for lower electronic states (5 atoms): 7 s on 16 vCPUs (AMD EPYC).", "rev-vdW-DF2 single point of the bulk crystal in our DFT code, with a search for lower electronic states (5 atoms): 5 s on 16 vCPUs (AMD EPYC).", "RPBE single point of the bulk crystal in our DFT code, with a search for lower electronic states (5 atoms): 6 s on 16 vCPUs (AMD EPYC).", "HSE06-D3(BJ) single point of the bulk crystal in our DFT code, with a search for lower electronic states (5 atoms): 16 s on one H200.", "ωB97M-V single point of the bulk crystal in our DFT code, with a search for lower electronic states (5 atoms): 18 s on one H100."]}